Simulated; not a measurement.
{"formula": "Mn3Si4", "space_group": "I4/mmm", "property": "Bader charges", "method": {"name": "r²SCAN, with Bader's analysis of the density", "program": "our DFT code", "known_error": "In our tests on over 100 crystals, our DFT code's and VASP's mean charges of an element differed by 0.01 e in the median, and by about 0.3 e at most, in perchlorates, where our DFT code's match a calculation with all the electrons."}, "notes": ["Sites are numbered by element in the order of the structure's list, and are given only where an element's atoms differ by 0.05 e or more.", "A Bader charge is not an oxidation state: in a salt it's usually smaller, and in an alloy it also counts how the atoms share the space.", "Our own script averages the atoms' charges, and gives any maximum of the density on a bond between two like atoms of a non-metal or metalloid to those atoms.", "Electrons between the atoms, as in an electride, count as an atom's unless the density has a maximum there.", "The remaining notes are on the crystal's structure and ground state.", "r²SCAN can give a metal moments that are too large, or that the real one lacks, and can choose the wrong order."], "caution": "The crystal's structure or ground state is in some doubt; see the notes after the results.", "values": {"mean_charges_e": {"Mn": -0.19, "Si": 0.14}, "charges_of_unlike_sites_e": {"Mn1": -0.11, "Mn2": -0.23}, "mean_basin_volumes_Å3": {"Mn": 10.7, "Si": 11.0}}, "structure": {"cell": {"a": 2.875, "c": 18.379}, "sites": [["Mn", "2a", 0, 0, 0], ["Mn", "4e", 0, 0, 0.1504], ["Si", "4e", 0, 0, 0.2894], ["Si", "4e", 0, 0, 0.4277]], "relaxed_in": "r²SCAN", "starting_structure": "a calculated one from the Alexandria database"}, "ground_state": {"method": "r²SCAN", "program": "our DFT code", "energy_above_hull_meV_per_atom": 92, "magnetic_order": "ferromagnetic", "kind_of_order_is_decided_in_this_method": false}, "notes_on_the_results": {"notes": ["The remaining notes are on the crystal's structure and ground state.", "The magnetic order is undecided, since the lowest states are too close to rank with confidence."]}, "run_times": {"this_property": ["Our DFT code, r²SCAN single point with Bader charges (7 atoms, 1,600 k-points, spin-polarised): 65 s on 4 vCPUs (Intel Xeon)."]}}